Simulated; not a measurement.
{"formula": "Na4Ru(NO2)6·H2O", "space_group": "C2/c", "property": "band gap", "method": {"name": "HSE06, without phonons or spin–orbit coupling, but for the values that name the coupling", "program": "dft", "known_error": "In our tests on 13 compounds of Ru, Rh or Os without moments, to which it gave under 2.3 eV, HSE06's gap was always wider than the measured one, by 0.35 eV on average."}, "notes": ["If this gap lies between the filled and the empty d levels of Ru, excitations within that shell can absorb light far below it.", "Coordinates of k are in the reciprocal axes of the conventional cell."], "structure": {"cell": {"a": 7.886, "b": 12.771, "c": 12.166, "beta": 94.75}, "sites": [["Na", "8f", 0.1522, 0.1266, 0.378], ["Na", "8f", 0.2421, 0.4158, 0.3047], ["Ru", "4c", 0.25, 0.25, 0], ["N", "8f", 0.0225, 0.3252, 0.0171], ["N", "8f", 0.112, 0.1259, 0.9332], ["N", "8f", 0.2338, 0.191, 0.1563], ["H", "8f", 0.0082, 0.4393, 0.6869], ["O", "4e", 0, 0.5147, 0.25], ["O", "8f", 0.0426, 0.1165, 0.5539], ["O", "8f", 0.0466, 0.3848, 0.5541], ["O", "8f", 0.0562, 0.3079, 0.3996], ["O", "8f", 0.1557, 0.107, 0.1712], ["O", "8f", 0.1782, 0.0593, 0.8754], ["O", "8f", 0.2053, 0.2626, 0.7598]], "relaxed_in": "r²SCAN", "starting_structure": "a measured one from the Crystallography Open Database"}, "values": {"band_gap_eV": 3.92, "gap_type": "direct", "valence_top_at": "zone-boundary point k = (0, 1, 0)", "conduction_bottom_at": "zone-boundary point k = (0, 1, 0)", "least_direct_gap_eV": 3.92, "band_gap_with_spin_orbit_eV": 3.89}, "ground_state": {"method": "r²SCAN", "program": "dft", "energy_above_hull_meV_per_atom": 100, "band_gap_eV": 2.59, "magnetic_order": "none"}, "notes_on_the_results": {"notes": ["The gap with spin–orbit coupling is HSE06's, less the 0.03 eV that the coupling takes from the gap in r²SCAN on this structure."]}, "run_times": {"this_property": ["HSE06 single point with band energies (52 atoms, 18 k-points, bands at 4 k-points): 39 s on 32 vCPUs (Intel Xeon).", "r²SCAN+SOC single point with band energies (52 atoms, 18 k-points, with a search for the band edges over many further k-points): 34 s on 16 vCPUs (AMD EPYC).", "Together these used 30 vCPU-minutes.", "Of these, the runs added for a study of the band edges with spin–orbit coupling (methods run: r²SCAN+SOC) used 9.1 vCPU-minutes.", "A calculation may also rest on runs that weren't added for it."]}}